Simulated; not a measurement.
{"formula": "Cs3Tl2Cl9", "space_group": "R-3c", "property": "shifts of the vibrations at Γ with pressure", "method": {"name": "harmonic modes at Γ, from force constants by displacements in r²SCAN+rVV10, in cells with 2% less and more volume, with the shape and atoms relaxed", "program": "The DFT code, with our own scripts for the modes and their slopes", "known_error": "In our tests on 14 insulators without moments, half of 62 measured slopes, all under 10 cm⁻¹ per GPa, were met within 0.4, and nine in ten within 1.1."}, "notes": ["A Grüneisen parameter is −d ln ν/d ln V, and a slope is that times the frequency over the bulk modulus, both at zero pressure and 0 K.", "Under 50 cm⁻¹ neither a Grüneisen parameter nor a slope counts as a value, since a small error in the forces can change them much.", "In our tests, two codes' Grüneisen parameters differed by up to 0.15 for lines above 170 cm⁻¹, and mostly by up to 0.4 for those from 90 to 150, and none under 90 was compared. For a line near 90 cm⁻¹ that pressure softens fast, they were −5.9 and −4.4.", "Polar modes are taken at their transverse frequencies.", "The vibrations are calculated without spin–orbit coupling, which can shift them with such heavy atoms.", "The remaining notes are on the crystal's structure and ground state.", "The gap of a halide in r²SCAN+rVV10 is typically 25 to 35% too narrow, by our tests."], "structure": {"cell": {"a": 12.75, "c": 18.102}, "sites": [["Cs", "18e", 0.3384, 0, 0.25], ["Tl", "12c", 0, 0, 0.1474], ["Cl", "18e", 0.8422, 0, 0.25], ["Cl", "36f", 0.0036, 0.1783, 0.4134]], "relaxed_in": "r²SCAN+rVV10", "starting_structure": "a measured one from the Crystallography Open Database"}, "values": {"highest_mode_slope_cm-1_per_GPa": 9.9, "highest_mode_gruneisen_parameter": 0.66, "least_gruneisen_parameter_of_modes_from_50_cm-1": 0.52, "modes": [{"frequency_cm-1": 29, "symmetry": "A2g", "allowed_in": "neither Raman nor infrared", "gruneisen_parameter": null, "slope_cm-1_per_GPa": null, "kinetic_energy_and_motion": "Tl 67%, Cl 19%; shifts Tl₂Cl₉ groups"}, {"frequency_cm-1": 38, "symmetry": "Eg", "allowed_in": "Raman", "gruneisen_parameter": null, "slope_cm-1_per_GPa": null, "kinetic_energy_and_motion": "Cs 44%, Tl 40%, Cl 17%"}, {"frequency_cm-1": 42, "symmetry": "Eu", "allowed_in": "infrared", "gruneisen_parameter": null, "slope_cm-1_per_GPa": null, "kinetic_energy_and_motion": "Tl 53%, Cs 35%"}, {"frequency_cm-1": 42, "symmetry": "Eg", "allowed_in": "Raman", "gruneisen_parameter": null, "slope_cm-1_per_GPa": null, "kinetic_energy_and_motion": "Cs 49%, Tl 35%, Cl 15%"}, {"frequency_cm-1": 44, "symmetry": "A2u", "allowed_in": "infrared", "gruneisen_parameter": null, "slope_cm-1_per_GPa": null, "kinetic_energy_and_motion": "Cs 71%, Tl 23%"}, {"frequency_cm-1": 46, "symmetry": "A1g", "allowed_in": "Raman", "gruneisen_parameter": null, "slope_cm-1_per_GPa": null, "kinetic_energy_and_motion": "Cs 92%"}, {"frequency_cm-1": 47, "symmetry": "Eu", "allowed_in": "infrared", "gruneisen_parameter": null, "slope_cm-1_per_GPa": null, "kinetic_energy_and_motion": "Cs 84%"}, {"frequency_cm-1": 49, "symmetry": "Eg", "allowed_in": "Raman", "gruneisen_parameter": null, "slope_cm-1_per_GPa": null, "kinetic_energy_and_motion": "Cs 44%, Tl 44%"}, {"frequency_cm-1": 50, "symmetry": "A2g", "allowed_in": "neither Raman nor infrared", "gruneisen_parameter": null, "slope_cm-1_per_GPa": null, "kinetic_energy_and_motion": "Cs 93%"}, {"frequency_cm-1": 50, "symmetry": "Eg", "allowed_in": "Raman", "gruneisen_parameter": null, "slope_cm-1_per_GPa": null, "kinetic_energy_and_motion": "Cs 91%"}, {"frequency_cm-1": 51, "symmetry": "A2u", "allowed_in": "infrared", "gruneisen_parameter": 1.9, "slope_cm-1_per_GPa": 5.2, "kinetic_energy_and_motion": "Cs 68%, Tl 21%"}, {"frequency_cm-1": 55, "symmetry": "A2g", "allowed_in": "neither Raman nor infrared", "gruneisen_parameter": 2.1, "slope_cm-1_per_GPa": 6.2, "kinetic_energy_and_motion": "Cl 79%, Cs 18%; turns Tl₂Cl₉ groups"}, {"frequency_cm-1": 55, "symmetry": "A1u", "allowed_in": "neither Raman nor infrared", "gruneisen_parameter": 1.2, "slope_cm-1_per_GPa": 3.7, "kinetic_energy_and_motion": "Cs 92%"}, {"frequency_cm-1": 55, "symmetry": "Eu", "allowed_in": "infrared", "gruneisen_parameter": 3.0, "slope_cm-1_per_GPa": 9.0, "kinetic_energy_and_motion": "Cs 54%, Cl 25%, Tl 21%"}, {"frequency_cm-1": 60, "symmetry": "A2g", "allowed_in": "neither Raman nor infrared", "gruneisen_parameter": 2.8, "slope_cm-1_per_GPa": 9.1, "kinetic_energy_and_motion": "Cs 69%, Cl 26%"}, {"frequency_cm-1": 60, "symmetry": "Eu", "allowed_in": "infrared", "gruneisen_parameter": 2.3, "slope_cm-1_per_GPa": 7.5, "kinetic_energy_and_motion": "Cs 61%, Tl 25%"}, {"frequency_cm-1": 62, "symmetry": "Eg", "allowed_in": "Raman", "gruneisen_parameter": 2.8, "slope_cm-1_per_GPa": 9.6, "kinetic_energy_and_motion": "Cs 48%, Tl 28%, Cl 25%"}, {"frequency_cm-1": 71, "symmetry": "Eu", "allowed_in": "infrared", "gruneisen_parameter": 2.5, "slope_cm-1_per_GPa": 9.5, "kinetic_energy_and_motion": "Cl 73%, Cs 23%"}, {"frequency_cm-1": 76, "symmetry": "Eg", "allowed_in": "Raman", "gruneisen_parameter": 2.2, "slope_cm-1_per_GPa": 9.2, "kinetic_energy_and_motion": "Cl 91%"}, {"frequency_cm-1": 78, "symmetry": "A2u", "allowed_in": "infrared", "gruneisen_parameter": 2.7, "slope_cm-1_per_GPa": 11.7, "kinetic_energy_and_motion": "Cl 89%; turns Tl₂Cl₉ groups"}, {"frequency_cm-1": 82, "symmetry": "Eg", "allowed_in": "Raman", "gruneisen_parameter": 2.1, "slope_cm-1_per_GPa": 9.5, "kinetic_energy_and_motion": "Cl 92%; bends Tl₂Cl₉ groups"}, {"frequency_cm-1": 82, "symmetry": "A1u", "allowed_in": "neither Raman nor infrared", "gruneisen_parameter": 0.8, "slope_cm-1_per_GPa": 3.4, "kinetic_energy_and_motion": "Tl 72%, Cl 23%; bends Tl₂Cl₉ groups"}, {"frequency_cm-1": 82, "symmetry": "A1g", "allowed_in": "Raman", "gruneisen_parameter": 0.6, "slope_cm-1_per_GPa": 2.5, "kinetic_energy_and_motion": "Tl 72%, Cl 27%; bends Tl₂Cl₉ groups"}, {"frequency_cm-1": 92, "symmetry": "A1g", "allowed_in": "Raman", "gruneisen_parameter": 1.8, "slope_cm-1_per_GPa": 8.9, "kinetic_energy_and_motion": "Cl 83%; bends Tl₂Cl₉ groups"}, {"frequency_cm-1": 92, "symmetry": "Eu", "allowed_in": "infrared", "gruneisen_parameter": 1.9, "slope_cm-1_per_GPa": 9.4, "kinetic_energy_and_motion": "Cl 96%; bends Tl₂Cl₉ groups"}, {"frequency_cm-1": 93, "symmetry": "A2u", "allowed_in": "infrared", "gruneisen_parameter": 1.2, "slope_cm-1_per_GPa": 6.2, "kinetic_energy_and_motion": "Cl 77%; bends Tl₂Cl₉ groups"}, {"frequency_cm-1": 97, "symmetry": "Eg", "allowed_in": "Raman", "gruneisen_parameter": 0.9, "slope_cm-1_per_GPa": 5.0, "kinetic_energy_and_motion": "Cl 96%; bends Tl₂Cl₉ groups"}, {"frequency_cm-1": 98, "symmetry": "A1u", "allowed_in": "neither Raman nor infrared", "gruneisen_parameter": 2.0, "slope_cm-1_per_GPa": 10.9, "kinetic_energy_and_motion": "Cl 96%; bends Tl₂Cl₉ groups"}, {"frequency_cm-1": 101, "symmetry": "A2u", "allowed_in": "infrared", "gruneisen_parameter": 1.2, "slope_cm-1_per_GPa": 6.8, "kinetic_energy_and_motion": "Cl 100%; bends Tl₂Cl₉ groups"}, {"frequency_cm-1": 106, "symmetry": "A2g", "allowed_in": "neither Raman nor infrared", "gruneisen_parameter": 1.4, "slope_cm-1_per_GPa": 7.9, "kinetic_energy_and_motion": "Cl 99%; bends Tl₂Cl₉ groups"}, {"frequency_cm-1": 107, "symmetry": "A1u", "allowed_in": "neither Raman nor infrared", "gruneisen_parameter": 0.6, "slope_cm-1_per_GPa": 3.5, "kinetic_energy_and_motion": "Cl 85%; bends Tl₂Cl₉ groups"}, {"frequency_cm-1": 111, "symmetry": "Eg", "allowed_in": "Raman", "gruneisen_parameter": 1.4, "slope_cm-1_per_GPa": 8.2, "kinetic_energy_and_motion": "Cl 92%; bends Tl₂Cl₉ groups"}, {"frequency_cm-1": 114, "symmetry": "Eu", "allowed_in": "infrared", "gruneisen_parameter": 1.2, "slope_cm-1_per_GPa": 7.6, "kinetic_energy_and_motion": "Cl 89%; bends Tl₂Cl₉ groups"}, {"frequency_cm-1": 115, "symmetry": "Eu", "allowed_in": "infrared", "gruneisen_parameter": 1.7, "slope_cm-1_per_GPa": 10.4, "kinetic_energy_and_motion": "Cl 98%; bends Tl₂Cl₉ groups"}, {"frequency_cm-1": 124, "symmetry": "A2g", "allowed_in": "neither Raman nor infrared", "gruneisen_parameter": 1.3, "slope_cm-1_per_GPa": 8.8, "kinetic_energy_and_motion": "Cl 86%; bends Tl₂Cl₉ groups"}, {"frequency_cm-1": 131, "symmetry": "A1g", "allowed_in": "Raman", "gruneisen_parameter": 1.4, "slope_cm-1_per_GPa": 9.8, "kinetic_energy_and_motion": "Cl 95%; bends Tl₂Cl₉ groups"}, {"frequency_cm-1": 137, "symmetry": "Eu", "allowed_in": "infrared", "gruneisen_parameter": 0.8, "slope_cm-1_per_GPa": 6.0, "kinetic_energy_and_motion": "Cl 90%; bends Tl₂Cl₉ groups"}, {"frequency_cm-1": 139, "symmetry": "Eg", "allowed_in": "Raman", "gruneisen_parameter": 0.6, "slope_cm-1_per_GPa": 4.8, "kinetic_energy_and_motion": "Cl 91%; bends Tl₂Cl₉ groups"}, {"frequency_cm-1": 151, "symmetry": "Eu", "allowed_in": "infrared", "gruneisen_parameter": 0.8, "slope_cm-1_per_GPa": 6.5, "kinetic_energy_and_motion": "Cl 97%; stretches Tl–Cl antisymmetrically"}, {"frequency_cm-1": 152, "symmetry": "Eg", "allowed_in": "Raman", "gruneisen_parameter": 0.9, "slope_cm-1_per_GPa": 7.3, "kinetic_energy_and_motion": "Cl 96%"}, {"frequency_cm-1": 170, "symmetry": "Eg", "allowed_in": "Raman", "gruneisen_parameter": 0.74, "slope_cm-1_per_GPa": 6.9, "kinetic_energy_and_motion": "Cl 98%; stretches Tl–Cl"}, {"frequency_cm-1": 175, "symmetry": "Eu", "allowed_in": "infrared", "gruneisen_parameter": 0.77, "slope_cm-1_per_GPa": 7.3, "kinetic_energy_and_motion": "Cl 97%; stretches Tl–Cl"}, {"frequency_cm-1": 180, "symmetry": "A2u", "allowed_in": "infrared", "gruneisen_parameter": 0.63, "slope_cm-1_per_GPa": 6.2, "kinetic_energy_and_motion": "Cl 90%; stretches Tl–Cl"}, {"frequency_cm-1": 183, "symmetry": "A2g", "allowed_in": "neither Raman nor infrared", "gruneisen_parameter": 0.64, "slope_cm-1_per_GPa": 6.5, "kinetic_energy_and_motion": "Cl 89%; stretches Tl–Cl"}, {"frequency_cm-1": 223, "symmetry": "A1g", "allowed_in": "Raman", "gruneisen_parameter": 0.52, "slope_cm-1_per_GPa": 6.3, "kinetic_energy_and_motion": "Cl 94%; stretches Tl–Cl symmetrically"}, {"frequency_cm-1": 228, "symmetry": "A1u", "allowed_in": "neither Raman nor infrared", "gruneisen_parameter": 0.55, "slope_cm-1_per_GPa": 6.9, "kinetic_energy_and_motion": "Cl 96%; stretches Tl–Cl symmetrically"}, {"frequency_cm-1": 249, "symmetry": "Eg", "allowed_in": "Raman", "gruneisen_parameter": 0.66, "slope_cm-1_per_GPa": 9.0, "kinetic_energy_and_motion": "Cl 85%, Tl 15%; stretches Tl–Cl antisymmetrically"}, {"frequency_cm-1": 252, "symmetry": "Eu", "allowed_in": "infrared", "gruneisen_parameter": 0.66, "slope_cm-1_per_GPa": 9.2, "kinetic_energy_and_motion": "Cl 84%, Tl 16%; stretches Tl–Cl antisymmetrically"}, {"frequency_cm-1": 265, "symmetry": "A2u", "allowed_in": "infrared", "gruneisen_parameter": 0.6, "slope_cm-1_per_GPa": 8.7, "kinetic_energy_and_motion": "Cl 98%; stretches Tl–Cl symmetrically"}, {"frequency_cm-1": 266, "symmetry": "A2g", "allowed_in": "neither Raman nor infrared", "gruneisen_parameter": 0.6, "slope_cm-1_per_GPa": 8.8, "kinetic_energy_and_motion": "Cl 98%; stretches Tl–Cl symmetrically"}, {"frequency_cm-1": 267, "symmetry": "Eg", "allowed_in": "Raman", "gruneisen_parameter": 0.75, "slope_cm-1_per_GPa": 11.0, "kinetic_energy_and_motion": "Cl 86%; stretches Tl–Cl antisymmetrically"}, {"frequency_cm-1": 268, "symmetry": "Eu", "allowed_in": "infrared", "gruneisen_parameter": 0.73, "slope_cm-1_per_GPa": 10.7, "kinetic_energy_and_motion": "Cl 87%; stretches Tl–Cl antisymmetrically"}, {"frequency_cm-1": 274, "symmetry": "A1g", "allowed_in": "Raman", "gruneisen_parameter": 0.69, "slope_cm-1_per_GPa": 10.3, "kinetic_energy_and_motion": "Cl 96%; stretches Tl–Cl symmetrically"}, {"frequency_cm-1": 275, "symmetry": "A1u", "allowed_in": "neither Raman nor infrared", "gruneisen_parameter": 0.66, "slope_cm-1_per_GPa": 9.9, "kinetic_energy_and_motion": "Cl 94%; stretches Tl–Cl symmetrically"}], "bulk_modulus_GPa": 18, "percent_change_of_axes_for_1_percent_of_volume": {"a": 0.29, "c": 0.43}}, "ground_state": {"method": "r²SCAN+rVV10", "program": "dft", "energy_above_hull_meV_per_atom": 0, "magnetic_order": "none"}, "notes_on_the_results": {"notes": ["A separate calculation of its harmonic spectrum, by frozen waves, found no imaginary mode at its own wavevectors."]}, "run_times": {"this_property": ["r²SCAN+rVV10 relaxation in a fixed cell, 5 runs (28 atoms, 50 k-points): from 14 s (1 step) to 30 s (4 steps) on 16 vCPUs (AMD EPYC), summing to 1.8 min.", "r²SCAN+rVV10 finite-difference Γ-point phonons with their ground state, 3 runs (28 atoms, 3×3×3 k-mesh): 3.0 to 5.2 min each on 16 vCPUs (Intel Xeon), summing to 13 min.", "Together these used 4.0 vCPU-hours."]}}